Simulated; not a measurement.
{"formula": "YSc2Al2", "space_group": "P4/mbm", "property": "optical response and colour of a metal", "method": {"name": "r²SCAN", "program": "dft", "known_error": "In our tests on 21 metals, its reflectance near 633 nm missed the measured one by 4 percentage points in the median, but by 19 to 28 in copper, TiN and AuAl₂, and in an earlier test by 38 in VN."}, "notes": ["The spectrum is that of independent particles, without local fields or spin–orbit coupling. The free electrons' damping isn't calculated, but taken as 0.1 eV. The transitions between bands are smeared by 0.1 eV, and their lifetimes, which would smooth peaks and dips, are left out.", "A reflectance is a flat surface's at normal incidence, and the colour is that of its mirror reflection in daylight. They and ε are means over polarisations. The film is free-standing and has that mean ε, and the sunlight is AM1.5G. The sphere is far smaller than the wavelength, and a value for a range is a mean over photon energy.", "These are the figures of the magnetic order that is given, and can change much with that order. The plasma energy and colour can be far off if the moments are false.", "The lowest plasmon is taken as the first energy at which ε₁ rises through zero with an ε₂ under 2, or under 5 if that zero is sharp. The strongest peak of energy loss can lie far higher. Over 8 eV ε₁ often grazes zero, so the plasmon can be many eV wide, and another zero could have counted. Its energy hasn't been tested against measurement."], "caution": "The crystal's structure or ground state is in some doubt; see the notes after the results.", "structure": {"cell": {"a": 8.058, "c": 3.504}, "sites": [["Y", "2a", 0, 0, 0], ["Sc", "4h", 0.1768, 0.6768, 0.5], ["Al", "4g", 0.3816, 0.8816, 0]], "relaxed_in": "r²SCAN", "starting_structure": "a calculated one from the Alexandria database"}, "values": {"unscreened_plasma_energy_of_free_electrons_eV": 2.78, "least_unscreened_plasma_energy_over_polarisations_eV": 2.33, "polarisation_of_plasmon_and_onset": "along c", "lowest_plasmon_eV": 13.73, "interband_onset_eV": null, "reflectance_percent": {"450 nm": 40, "550 nm": 44, "633 nm": 51, "650 nm": 52}, "permittivity_at_633_nm": {"ε1": -3.0, "ε2": 11}, "interband_ε2": {"0.5 eV": 68, "0.75 eV": 54, "1 eV": 33, "1.25 eV": 23, "1.5 eV": 16, "2 eV": 11, "3 eV": 9.0, "5 eV": 7.4}, "plasmonic_quality_−ε1/ε2_at_633_nm": 0.26, "colour_CIELAB": {"L*": 73, "a*": 4, "b*": 7, "C*": 8}, "sunlight_absorbed_by_an_opaque_piece_percent": 44, "daylight_through_a_10_nm_film_percent": 41, "width_of_hyperbolic_range_eV": 0.0, "absorption_of_a_small_sphere_in_water_um2_per_um3": {"400 to 700 nm": 24, "700 to 1350 nm": 6.7}, "mean_interband_ε2_from_800_to_2500_nm": 37}, "ground_state": {"method": "r²SCAN", "program": "dft", "energy_above_hull_meV_per_atom": 69, "magnetic_order": "antiferromagnetic", "kind_of_order_is_decided_in_this_method": false}, "notes_on_the_results": {"notes": ["The free electrons' plasma energy is 2.78 eV (2.3 across c and 3.5 along c). The plasmon is given for light polarised along c, where the crystal conducts best. That polarisation's ε₁ first rises through zero at 3.09 eV, but with an ε₂ of 6.8 that is too damped to count as a plasmon. The lowest zero that is sharp, or has little loss, is the plasmon at 13.73 eV.", "For light polarised along c, the ε₂ of the transitions between bands is already over 1 at 0.3 eV, the lowest energy that is looked at, so no onset is given. A clear window, in which it stays under 1 just above the plasmon, is looked for only where the plasmon lies under 5 eV.", "At 633 nm, depending on the polarisation, it reflects 49% across c and 54% along c, a contrast of 5 points.", "The absorption of a small sphere of it in water has no strong, clear peak between 0.5 and 5 eV, but rises to 63 μm² per μm³ by 5 eV. The sphere's plasmon needs ε₁ near −3.5 and a small ε₂.", "From 2.22 eV to 3.09 eV, ε₁ is negative for one polarisation and positive for another, and that is the widest of several such stretches. But to count as hyperbolic it has to be larger in size than ε₂ in both, and no such range is 0.05 eV wide. Within that stretch it comes nearest at 2.53 eV, where ε is 2.0 + 9.8i across c and −1.5 + 7.3i along c.", "The remaining notes are on the crystal's structure and ground state.", "The magnetic order is undecided, since the lowest states are too close to rank with confidence. DFT often gives a metal weak moments that the real one lacks, so this one's may not be real."]}, "run_times": {"this_property": ["r²SCAN single point with independent-particle optics (10 atoms, 400 k-points, 200-point k-mesh for the optics, 137 bands, k·p interpolation between the k-points, spin-polarised): 55 s on 16 vCPUs (AMD EPYC)."]}}